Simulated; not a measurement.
{"formula": "CaPtZnSi2", "space_group": "I-4m2", "property": "optical response and colour of a metal", "method": {"name": "r²SCAN", "program": "dft", "known_error": "In our tests on 21 metals, its reflectance near 633 nm missed the measured one by 4 percentage points in the median, but by 19 to 28 in copper, TiN and AuAl₂, and in an earlier test by 38 in VN."}, "notes": ["The spectrum is that of independent particles, without local fields or spin–orbit coupling. The free electrons' damping isn't calculated, but taken as 0.1 eV. The transitions between bands are smeared by 0.1 eV, and their lifetimes, which would smooth peaks and dips, are left out.", "A reflectance is a flat surface's at normal incidence, and the colour is that of its mirror reflection in daylight. They and ε are means over polarisations. The film is free-standing and has that mean ε, and the sunlight is AM1.5G. The sphere is far smaller than the wavelength, and a value for a range is a mean over photon energy. The dip is the lowest clear local minimum from 390 to 750 nm, and its place is only rough.", "The lowest plasmon is taken as the first energy at which ε₁ rises through zero with an ε₂ under 2, or under 5 if that zero is sharp. The strongest peak of energy loss can lie far higher. Over 8 eV ε₁ often grazes zero, so the plasmon can be many eV wide, and another zero could have counted. Its energy hasn't been tested against measurement."], "structure": {"cell": {"a": 4.104, "c": 10.23}, "sites": [["Ca", "2a", 0, 0, 0], ["Pt", "2c", 0, 0.5, 0.25], ["Zn", "2d", 0, 0.5, 0.75], ["Si", "4e", 0, 0, 0.3849]], "relaxed_in": "r²SCAN", "starting_structure": "a calculated one from the Alexandria database"}, "values": {"unscreened_plasma_energy_of_free_electrons_eV": 5.08, "polarisation_of_plasmon_and_onset": "none, as they are those of the mean ε", "lowest_plasmon_eV": 15.87, "interband_onset_eV": null, "reflectance_percent": {"450 nm": 46, "550 nm": 40, "633 nm": 36, "650 nm": 35}, "permittivity_at_633_nm": {"ε1": 4.4, "ε2": 9.9}, "dip_in_reflectance": {"wavelength_nm": 670, "reflectance_percent": 35}, "interband_ε2": {"0.5 eV": 23, "0.75 eV": 25, "1 eV": 26, "1.25 eV": 21, "1.5 eV": 11, "2 eV": 9.9, "3 eV": 17, "5 eV": 6.8}, "colour_CIELAB": {"L*": 69, "a*": -2, "b*": -7, "C*": 7}, "sunlight_absorbed_by_an_opaque_piece_percent": 46, "daylight_through_a_10_nm_film_percent": 35, "width_of_hyperbolic_range_eV": 0.0, "absorption_of_a_small_sphere_in_water_um2_per_um3": {"400 to 700 nm": 14, "700 to 1350 nm": 9.4}, "mean_interband_ε2_from_800_to_2500_nm": 22}, "ground_state": {"method": "r²SCAN", "program": "dft", "energy_above_hull_meV_per_atom": 14, "magnetic_order": "none"}, "notes_on_the_results": {"notes": ["The free electrons' plasma energy is 5.08 eV (5.0 across c and 5.2 along c). The mean ε₁ first rises through zero at 1.76 eV, but with an ε₂ of 8.6 that is too damped to count as a plasmon. The lowest zero that is sharp, or has little loss, is the plasmon at 15.87 eV.", "Up to 8 eV, the mean ε₂ of the transitions between bands has local peaks of 26 at 1.0 eV and 17 at 3.0 eV. It is already over 1 at 0.3 eV, the lowest energy that is looked at, so no onset is given. A clear window, in which it stays under 1 just above the plasmon, is looked for only where the plasmon lies under 5 eV.", "At 633 nm, depending on the polarisation, it reflects 35% across c and 40% along c, a contrast of 5 points.", "Between 0.5 and 5 eV, a small sphere of it in water absorbs with its most prominent peak at 1.72 eV, where its cross-section for each volume is 20 μm² per μm³ and ε is −1.6 + 7.7i for the polarisation that absorbs most. By 5 eV that cross-section has risen further, to 72. The sphere's plasmon needs ε₁ near −3.5 and a small ε₂.", "From 3.57 eV to 4.12 eV, ε₁ is negative for one polarisation and positive for another, and that is the widest of several such stretches. But to count as hyperbolic it has to be larger in size than ε₂ in both, and no such range is 0.05 eV wide. Within that stretch it comes nearest at 3.96 eV, where ε is −1.9 + 9.6i across c and 1.5 + 11i along c."]}, "run_times": {"this_property": ["r²SCAN single point with independent-particle optics (5 atoms, 864 k-points, 62 bands, k·p interpolation between the k-points): 44 s on 4 vCPUs (AMD EPYC)."]}}